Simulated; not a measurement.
{"formula": "Ti2WCu", "space_group": "Fm-3m", "property": "optical response and colour of a metal", "method": {"name": "r²SCAN", "program": "dft", "known_error": "In our tests on 21 metals, its reflectance near 633 nm missed the measured one by 4 percentage points in the median, but by 19 to 28 in copper, TiN and AuAl₂, and in an earlier test by 38 in VN."}, "notes": ["The spectrum is that of independent particles, without local fields or spin–orbit coupling. The free electrons' damping isn't calculated, but taken as 0.1 eV. The transitions between bands are smeared by 0.1 eV, and their lifetimes, which would smooth peaks and dips, are left out.", "A reflectance is a flat surface's at normal incidence, and the colour is that of its mirror reflection in daylight. They and ε are means over polarisations. The film is free-standing and has that mean ε, and the sunlight is AM1.5G. The sphere is far smaller than the wavelength, and a value for a range is a mean over photon energy. The dip is the lowest clear local minimum from 390 to 750 nm, and its place is only rough.", "r²SCAN puts the filled d bands of Cu too high, so any transitions from them begin too low, in a true metal by some tenths of an eV.", "The lowest plasmon is taken as the first energy at which ε₁ rises through zero with an ε₂ under 2, or under 5 if that zero is sharp. The strongest peak of energy loss can lie far higher. Over 8 eV ε₁ often grazes zero, so the plasmon can be many eV wide, and another zero could have counted. Its energy hasn't been tested against measurement."], "structure": {"cell": {"a": 6.21}, "sites": [["Ti", "8c", 0.25, 0.25, 0.25], ["W", "4a", 0, 0, 0], ["Cu", "4b", 0.5, 0.5, 0.5]], "relaxed_in": "r²SCAN", "starting_structure": "a calculated one from the Alexandria database"}, "values": {"unscreened_plasma_energy_of_free_electrons_eV": 4.5, "lowest_plasmon_eV": 15.09, "interband_onset_eV": null, "reflectance_percent": {"450 nm": 55, "550 nm": 57, "633 nm": 65, "650 nm": 64}, "permittivity_at_633_nm": {"ε1": -7.1, "ε2": 32}, "dip_in_reflectance": {"wavelength_nm": 480, "reflectance_percent": 51}, "interband_ε2": {"0.5 eV": 56, "0.75 eV": 91, "1 eV": 49, "1.25 eV": 39, "1.5 eV": 35, "2 eV": 30, "3 eV": 23, "5 eV": 12}, "plasmonic_quality_−ε1/ε2_at_633_nm": 0.23, "colour_CIELAB": {"L*": 81, "a*": 6, "b*": 4, "C*": 7}, "sunlight_absorbed_by_an_opaque_piece_percent": 36, "daylight_through_a_10_nm_film_percent": 20, "absorption_of_a_small_sphere_in_water_um2_per_um3": {"400 to 700 nm": 11, "700 to 1350 nm": 3.7}, "mean_interband_ε2_from_800_to_2500_nm": 56}, "ground_state": {"method": "r²SCAN", "program": "dft", "energy_above_hull_meV_per_atom": 102, "magnetic_order": "none"}, "notes_on_the_results": {"notes": ["The mean ε₁ first rises through zero at 0.50 eV, but with an ε₂ of 72 that is too damped to count as a plasmon. The lowest zero that is sharp, or has little loss, is the plasmon at 15.09 eV.", "Up to 8 eV, the mean ε₂ of the transitions between bands has local peaks of 91 at 0.8 eV, 26 at 2.9 eV and 6.6 at 6.7 eV. It is already over 1 at 0.3 eV, the lowest energy that is looked at, so no onset is given. A clear window, in which it stays under 1 just above the plasmon, is looked for only where the plasmon lies under 5 eV.", "Between 0.5 and 5 eV, a small sphere of it in water absorbs with its most prominent peak at 2.44 eV, where its cross-section for each volume is 14 μm² per μm³ and ε is 0.05 + 19i. By 5 eV that cross-section has risen further, to 45. The sphere's plasmon needs ε₁ near −3.5 and a small ε₂."]}, "run_times": {"this_property": ["r²SCAN single point with independent-particle optics (4 atoms, 1,024 k-points, 64 bands, k·p interpolation between the k-points): 47 s on 4 vCPUs (Intel Xeon)."]}}